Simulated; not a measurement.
{"formula": "CsK3Ag2Sb2", "space_group": "Pm", "property": "Bader charges", "method": {"name": "r²SCAN+rVV10, with Bader's analysis of the density", "program": "our DFT code", "known_error": "In our tests on over 100 crystals, our DFT code's and VASP's mean charges of an element differed by 0.01 e in the median, and by about 0.3 e at most, in perchlorates, where our DFT code's match a calculation with all the electrons."}, "notes": ["A Bader charge is not an oxidation state: in a salt it's usually smaller, and in an alloy it also counts how the atoms share the space.", "Our own script averages the atoms' charges, and gives any maximum of the density on a bond between two like atoms of a non-metal or metalloid to those atoms.", "The values leave out spin–orbit coupling.", "The remaining notes are on the crystal's structure and ground state.", "The gap in r²SCAN+rVV10 is typically 20 to 30% too narrow, by our tests."], "values": {"mean_charges_e": {"Cs": 0.66, "K": 0.75, "Ag": -0.33, "Sb": -1.13}, "mean_basin_volumes_Å3": {"Cs": 39.4, "K": 24.6, "Ag": 33.0, "Sb": 51.9}}, "structure": {"cell": {"a": 6.445, "b": 6.278, "c": 7.22, "beta": 104.38}, "sites": [["Cs", "1a", 0, 0, 0], ["K", "1a", 0.3602, 0, 0.6749], ["K", "1b", 0.0959, 0.5, 0.3467], ["K", "1b", 0.7464, 0.5, 0.6769], ["Ag", "2c", 0.5568, 0.2531, 0.1814], ["Sb", "1a", 0.7958, 0, 0.4532], ["Sb", "1b", 0.3142, 0.5, 0.9067]], "relaxed_in": "r²SCAN+rVV10", "starting_structure": "a calculated one from the Open Quantum Materials Database"}, "ground_state": {"method": "r²SCAN+rVV10", "program": "our DFT code", "energy_above_hull_meV_per_atom": 15, "magnetic_order": "none"}, "run_times": {"this_property": ["Our DFT code, r²SCAN+rVV10 single point with Bader charges (8 atoms, 150 k-points): 68 s on 4 vCPUs (Intel Xeon)."]}}